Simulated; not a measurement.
{"formula": "RhPdPt6", "space_group": "P4/mmm", "property": "magnetic ground state among collinear orders", "method": {"name": "r²SCAN", "program": "dft", "known_error": "On metals with no moment on V to Ni or in an f shell in our tests, it told rightly whether a magnet has a net moment or is an antiferromagnet in 4 of 7, gave moments to 7 of 18 that have no magnetic order, and made weak magnets' moments several times too large. Its competing phases and elements may have used any of our builds. Put on one zero, their energies agreed within 0.13 meV per atom in nine of ten, but about one magnetic run in fifty ended in another state."}, "notes": ["The moments are spins alone, and a site's is that within a sphere whose radius is about 0.4 of its atom's shortest bond.", "A label such as Pt1 counts that element's sites, in the structure's order.", "The values with spin–orbit coupling rest on a further run, with no atom moved and the spins started along c. All the others leave it out.", "The magnetic orders were compared without spin–orbit coupling, which is strong on Rh, and can change which is lowest.", "r²SCAN can give a metal moments that are too large, or that the real one lacks, and can choose the wrong order."], "caution": "Some of these results are doubtful; see the notes after them.", "values": {"magnetic_order": "ferromagnetic", "kind_of_order_is_decided_in_this_method": true, "net_moment_μB_per_formula_unit": 3.89, "magnetisation_T": 0.38, "site_moments_μB": {"Rh": 1.19, "Pd": 0.31, "Pt1": 0.44, "Pt2": 0.42, "Pt3": 0.41}, "spin_polarisation_at_fermi_level_percent": -7, "with_spin_orbit": {"sizes_of_spin_moments_μB": {"Rh": 0.82, "Pd": 0.17, "Pt": 0.26}, "net_spin_moment_μB_per_formula_unit": 2.44}, "without_it_on_the_same_k_points": {"sizes_of_spin_moments_μB": {"Rh": 1.13, "Pd": 0.32, "Pt": 0.41}, "net_spin_moment_μB_per_formula_unit": 3.81}, "list_of_orders": [{"order": "parallel spins", "energy_meV_per_magnetic_atom": 0}, {"order": "spins opposed in all of the Rh–Rh pairs at 3.92 Å (0.6 μB on Rh and no moment on Pt)", "energy_meV_per_magnetic_atom": 138}, {"order": "no moments", "energy_meV_per_magnetic_atom": 139}]}, "structure": {"cell": {"a": 3.922, "c": 7.859}, "sites": [["Rh", "1a", 0, 0, 0], ["Pd", "1b", 0, 0, 0.5], ["Pt", "1c", 0.5, 0.5, 0], ["Pt", "1d", 0.5, 0.5, 0.5], ["Pt", "4i", 0, 0.5, 0.247]], "relaxed_in": "r²SCAN", "starting_structure": "a calculated one from the Alexandria database"}, "ground_state": {"method": "r²SCAN", "program": "dft", "energy_above_hull_meV_per_atom": 0}, "notes_on_the_results": {"notes": ["By their coarse meshes of k-points, the list's energies can be several meV off.", "The polarisation is averaged over about 0.1 eV, and is negative since it favours the minority spin.", "This is the lowest state found from 17 collinear starts. The list's distances and energies, per Rh, are from rougher runs with fewer k-points, on the structure relaxed from parallel spins. With the two compared states relaxed and with the full k-points, the best other state, which has no moments, lies 117 meV per Rh higher.", "Spin–orbit coupling takes the ground state's density of states at the Fermi level from 1.17 to 1.43 per eV per atom. So large a change may come from a sharp peak, and is then unreliable."]}}